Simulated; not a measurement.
{"formula": "Fr2UBr6", "space_group": "Fm-3m", "property": "magnetic ground state among collinear orders", "method": {"name": "r²SCAN+U (U = 1 eV on uranium)", "program": "dft", "known_error": "On oxides and halides of Ce and uranium we have tested it on only two measured magnets, which are too few to give its error."}, "notes": ["The moments are spins alone, and a site's is that within a sphere whose radius is about 0.4 of its atom's shortest bond.", "The values with spin–orbit coupling rest on a further run, with no atom moved and the spins started along c. All the others leave it out. A small change in an actinide's spin doesn't show that the coupling matters little.", "Nearly all the compounds of Fr from which the hull is built are copies of like elements' compounds, so a missing competing phase is likelier than usual.", "The moments on uranium are the spins alone, without the orbital moment, which opposes the spin and is usually as large or larger. The real moments on uranium, and their order, may be quite different, or they may vanish.", "In our tests on UO₂, CeO₂ and CeF₃, the gap in r²SCAN+U was about 1 to 3 eV too narrow (against the measured gaps in Chen and Kaltsoyannis, J. Phys. Chem. C 126, 11426, 2022; Lukens et al., Chemical Science, 2023; and Itoh et al., Journal of Luminescence, 2009).", "With spin–orbit coupling a gap in r²SCAN+U is usually too narrow, so it needn't be nearer the real one than the gap without."], "caution": "Some of these results are doubtful; see the notes after them.", "values": {"magnetic_order": "ferromagnetic", "kind_of_order_is_decided_in_this_method": false, "net_moment_μB_per_formula_unit": 2.0, "magnetisation_T": 0.064, "site_moments_μB": {"U": 1.96}, "with_spin_orbit": {"sizes_of_spin_moments_μB": {"U": 1.84}, "net_spin_moment_μB_per_formula_unit": 1.9}, "without_it_on_the_same_k_points": {"sizes_of_spin_moments_μB": {"U": 1.96}, "net_spin_moment_μB_per_formula_unit": 2.0}, "list_of_orders": [{"order": "spins opposed in 2/3 of the U–U pairs at 8.00 Å and 2/3 at 8.03 Å", "energy_meV_per_magnetic_atom": -0.2}, {"order": "spins opposed in 2/3 of the U–U pairs at 8.00 Å and 1/3 at 8.03 Å", "energy_meV_per_magnetic_atom": -0.1}, {"order": "parallel spins", "energy_meV_per_magnetic_atom": 0}, {"order": "spins opposed in none of the U–U pairs at 8.00 Å and all at 8.03 Å", "energy_meV_per_magnetic_atom": 0.1}]}, "structure": {"cell": {"a": 11.332}, "sites": [["Fr", "8c", 0.25, 0.25, 0.25], ["U", "4a", 0, 0, 0], ["Br", "24e", 0.2462, 0, 0]], "relaxed_in": "r²SCAN+U (U = 1 eV on uranium)", "starting_structure": "a guess, made by putting other elements into another crystal's structure, with its cell estimated from like compounds, by learned potentials and a fit to DFT's volumes"}, "ground_state": {"method": "r²SCAN+U", "program": "dft", "energy_above_hull_meV_per_atom": 0}, "notes_on_the_results": {"notes": ["By their coarse meshes of k-points, the list's energies can be several meV off.", "The magnetic order is undecided, since the lowest states are too close to rank with confidence. One of them has opposed spins and no net moment, and the values are for another. The spins lie 8.0 Å or more apart and hardly couple, so they would be paramagnetic at all but the lowest temperatures.", "No state is clearly lower than this one, of those found from five collinear starts. The list's distances and energies, per U, are from rougher runs with fewer k-points, on the structure relaxed from parallel spins. With the full k-points, and relaxed only where that promised a gain, the best other state lies 0.1 meV per U lower. That is so slight that parallel spins are shown by convention. The gap depends on the order: in r²SCAN+U and on the same k-points, another state, with opposed spins and no net moment, has a gap that is 0.09 eV wider. The list leaves out the state without moments, which lies at +1191.", "An order of the f orbitals strains the crystal by up to 0.3%, which is averaged out in the structure that is given.", "The electrons with a U may settle in several states, and this is the lowest that a search found in this cell. The orbitals with a U have less symmetry than the starting structure, and the atoms were free to follow. A run that starts from free atoms' orbitals, with high parallel spins, ends instead in a metal. Before DFT's relaxation, which may have begun from a structure that a learned potential had relaxed, that lies 111 meV per atom above the lowest state that a search of the orbitals finds."]}}